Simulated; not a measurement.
{"formula": "Ag15In4Al", "space_group": "P4/mmm", "property": "electric field gradients and quadrupole couplings", "method": {"name": "r²SCAN", "program": "dft", "known_error": "In our tests on 74 crystals, 83 quadrupole couplings of various elements lay typically 10% from the measured ones, and within 25% four times in five, though small ones can be far off."}, "notes": ["Spin–orbit coupling is left out, which can move the gradients at and beside In. In our tests it moved some heavy elements' by next to nothing, and Bi's in Bi₂Se₃ by over half."], "caution": "Some of these results are doubtful; see the notes after them.", "values": {"sites": null}, "structure": {"cell": {"a": 4.159, "c": 20.814}, "sites": [["Ag", "1a", 0, 0, 0], ["Ag", "2e", 0, 0.5, 0.5], ["Ag", "2g", 0, 0, 0.1951], ["Ag", "2g", 0, 0, 0.3984], ["Ag", "4i", 0, 0.5, 0.0934], ["Ag", "4i", 0, 0.5, 0.2967], ["In", "2h", 0.5, 0.5, 0.1952], ["In", "2h", 0.5, 0.5, 0.3983], ["Al", "1c", 0.5, 0.5, 0]], "relaxed_in": "r²SCAN", "starting_structure": "a calculated one from the Alexandria database"}, "ground_state": {"method": "r²SCAN", "program": "dft", "energy_above_hull_meV_per_atom": 20, "magnetic_order": "none"}, "notes_on_the_results": {"notes": ["The gradients are for atoms at rest. Vzz is the tensor's principal value of largest size, in 10²¹ V/m², and η its asymmetry. C_Q is the size of eQVzz/h, for ²⁷Al, which has spin 5/2 and Q = +146.6 mb (Stone, IAEA, INDC(NDS)-0833, 2021). A site's number counts its element's sites in the structure's order. None is given as a value, since a gradient at Al didn't settle.", "The gradient at Al didn't settle, since its Vzz of about +0.05 changes by 0.05 on a coarser mesh of k-points.", "Vzz at other sites: Ag1 −2.58, Ag2 −2.84, Ag3 −2.93, Ag4 −3.13, Ag5 −3.38, Ag6 −2.92, In1 +0.50, In2 −0.20. Vzz at In is unsure, since it changes much with the k-points.", "At another element's site that isn't called unsure, a coarser mesh of k-points may change the gradient by up to a quarter, or by 0.04 × 10²¹ V/m² where it is small."]}, "run_times": {"this_property": ["r²SCAN single point with electric field gradients, 2 runs (20 atoms): 13 s (288 k-points) and 24 s (512 k-points) on 16 vCPUs."]}}